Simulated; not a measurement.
{"formula": "Y2Mo2O7", "space_group": "I4_1/a", "property": "phonon spectrum", "method": {"name": "harmonic phonons by finite displacements in r²SCAN+U", "program": "The DFT code for the forces and phonopy 4.13 for the interpolation, with our own scripts for the force constants and sums", "known_error": "In our tests of r²SCAN on magnetic insulators, mostly with a U, the highest optical frequency at Γ, without any longitudinal shift, was typically 1% from the measured one and at worst 35% (17 crystals), and the entropy, which lacks the spins' part, up to 22% too low (4)."}, "notes": ["The force constants are from frozen waves at 4 distinct wavevectors, on a superlattice that is at least 14 Å across.", "The LO–TO splitting is from Born charges and ε∞ found by perturbation theory with PBEsol+U, on the crystal as relaxed in PBEsol+U, with a U of 4.38 eV on Mo, so the longitudinal modes and the highest frequency are less sure than the rest.", "The sums over the modes are given whether or not the crystal survives to each temperature, and leave out anharmonicity, thermal expansion and the spins' part.", "An instability between the calculated wavevectors could be missed, as could a weak one to a uniform strain.", "The Debye temperature is that of a Debye spectrum with the same mean frequency, and can lie far from the usual one, which rests on the sound waves.", "The dispersion's lines are in the reciprocal axes of the conventional cell, and run from Γ up to the wave that doubles the primitive cell. A point with * is interpolated, which is least sure for the lowest branches, and can make a real mode imaginary. At ζ = 0 the longitudinal modes have their shift for that direction.", "Wavevectors q are in the reciprocal axes of the conventional cell.", "The remaining notes are on the crystal's structure and ground state.", "The gap in r²SCAN+U may be too narrow, but a U on Mo or W can also open a gap in a crystal that is really a metal.", "r²SCAN+U can choose the wrong magnetic order, or give one to a crystal that really has none.", "With a U, an order of the d orbitals can distort a crystal far more than it really does."], "caution": "Some of these results are doubtful; see the notes after them.", "values": {"has_imaginary_modes": false, "highest_frequency_cm-1": 754, "optical_frequencies_at_gamma_cm-1": [67, 67, 72, 95, 107, 120, 120, 122, 148, 148, 160, 167, 178, 178, 180, 209, 209, 216, 230, 230, 244, 250, 263, 263, 270, 277, 294, 318, 319, 319, 322, 322, 324, 350, 362, 369, 385, 385, 398, 401, 401, 408, 437, 450, 450, 451, 467, 503, 537, 537, 539, 539, 539, 547, 576, 576, 607, 610, 611, 611, 738, 741, 741], "frequencies_at_zone_boundary_cm-1": {"q = (1/2, 0, 1/2)": [69, 77, 79, 84, 95, 105, 120, 125, 129, 143, 145, 157, 158, 164, 174, 174, 180, 190, 202, 208, 217, 222, 229, 236, 238, 246, 261, 275, 284, 291, 300, 304, 313, 320, 327, 330, 341, 359, 370, 377, 391, 398, 405, 415, 420, 430, 431, 437, 448, 451, 507, 508, 539, 550, 557, 576, 581, 600, 608, 610, 611, 619, 678, 743, 744, 744], "q = (1/2, 1/2, 0)": [74, 74, 86, 86, 103, 103, 111, 111, 144, 144, 163, 163, 166, 166, 180, 180, 184, 184, 189, 189, 209, 209, 230, 230, 266, 266, 272, 272, 277, 277, 284, 284, 317, 317, 322, 322, 343, 343, 372, 372, 395, 395, 409, 409, 422, 422, 434, 434, 444, 444, 505, 505, 548, 548, 574, 574, 592, 592, 612, 612, 615, 615, 712, 712, 749, 749], "q = (0, 0, 1)": [78, 78, 99, 99, 100, 100, 108, 108, 148, 148, 151, 151, 165, 165, 182, 182, 188, 188, 203, 203, 203, 203, 222, 222, 262, 262, 276, 276, 278, 278, 287, 287, 293, 293, 351, 351, 361, 361, 370, 370, 400, 400, 401, 401, 416, 416, 429, 429, 443, 443, 505, 505, 550, 550, 559, 559, 592, 592, 610, 610, 618, 618, 710, 710, 751, 751]}, "dispersion_cm-1": {"(ζ, 0, 0)": {"ζ = 0": [0, 0, 0, 67, 72, 72, 95, 107, 120, 122, 133, 148, 156, 160, 167, 178, 180, 181, 209, 209, 216, 230, 244, 245, 250, 263, 266, 270, 277, 294, 318, 319, 322, 322, 324, 328, 350, 362, 369, 385, 398, 401, 401, 408, 423, 437, 450, 451, 467, 501, 503, 537, 539, 539, 539, 547, 576, 576, 607, 609, 610, 611, 678, 738, 741, 741], "ζ = 1/2*": [74, 76, 78, 84, 94, 108, 113, 127, 139, 141, 148, 155, 157, 165, 166, 170, 183, 196, 196, 200, 213, 222, 228, 239, 241, 263, 265, 273, 277, 295, 298, 308, 313, 315, 321, 329, 352, 353, 367, 377, 386, 403, 403, 420, 422, 424, 427, 444, 445, 448, 510, 512, 540, 552, 557, 566, 582, 603, 606, 609, 614, 617, 687, 731, 744, 750], "ζ = 1": [78, 78, 99, 99, 100, 100, 108, 108, 148, 148, 151, 151, 165, 165, 182, 182, 188, 188, 203, 203, 203, 203, 222, 222, 262, 262, 276, 276, 278, 278, 287, 287, 293, 293, 351, 351, 361, 361, 370, 370, 400, 400, 401, 401, 416, 416, 429, 429, 443, 443, 505, 505, 550, 550, 559, 559, 592, 592, 610, 610, 618, 618, 710, 710, 751, 751]}, "(ζ, ζ, 0)": {"ζ = 0": [0, 0, 0, 67, 72, 72, 95, 107, 120, 122, 133, 148, 156, 160, 167, 178, 180, 181, 209, 209, 216, 230, 244, 245, 250, 263, 266, 270, 277, 294, 318, 319, 322, 322, 324, 328, 350, 362, 369, 385, 398, 401, 401, 408, 423, 437, 450, 451, 467, 501, 503, 537, 539, 539, 539, 547, 576, 576, 607, 609, 610, 611, 678, 738, 741, 741], "ζ = 1/4*": [56, 58, 75, 76, 82, 98, 116, 121, 129, 133, 145, 149, 150, 167, 168, 176, 177, 190, 194, 201, 213, 221, 236, 241, 249, 259, 259, 280, 288, 295, 296, 309, 312, 321, 322, 333, 341, 356, 362, 385, 390, 400, 407, 413, 418, 431, 437, 444, 449, 465, 515, 519, 543, 548, 552, 563, 581, 594, 603, 612, 612, 615, 688, 734, 743, 746], "ζ = 1/2": [74, 74, 86, 86, 103, 103, 111, 111, 144, 144, 163, 163, 166, 166, 180, 180, 184, 184, 189, 189, 209, 209, 230, 230, 266, 266, 272, 272, 277, 277, 284, 284, 317, 317, 322, 322, 343, 343, 372, 372, 395, 395, 409, 409, 422, 422, 434, 434, 444, 444, 505, 505, 548, 548, 574, 574, 592, 592, 612, 612, 615, 615, 712, 712, 749, 749]}, "(0, 0, ζ)": {"ζ = 0": [0, 0, 0, 67, 67, 72, 107, 112, 120, 120, 140, 148, 148, 160, 177, 178, 178, 185, 209, 209, 216, 230, 230, 244, 258, 263, 263, 270, 277, 294, 318, 319, 319, 322, 322, 324, 350, 362, 385, 385, 398, 401, 401, 408, 424, 448, 450, 450, 451, 501, 503, 537, 537, 539, 539, 539, 576, 576, 607, 610, 611, 611, 674, 738, 741, 741], "ζ = 1/2*": [49, 49, 81, 81, 86, 105, 115, 123, 123, 124, 150, 150, 154, 165, 165, 170, 179, 192, 200, 200, 215, 222, 222, 254, 256, 261, 261, 261, 273, 284, 300, 300, 305, 330, 338, 344, 344, 375, 380, 380, 392, 399, 399, 405, 413, 433, 436, 447, 447, 464, 512, 512, 539, 550, 550, 555, 586, 586, 606, 613, 615, 615, 682, 733, 746, 746], "ζ = 1": [78, 78, 99, 99, 100, 100, 108, 108, 148, 148, 151, 151, 165, 165, 182, 182, 188, 188, 203, 203, 203, 203, 222, 222, 262, 262, 276, 276, 278, 278, 287, 287, 293, 293, 351, 351, 361, 361, 370, 370, 400, 400, 401, 401, 416, 416, 429, 429, 443, 443, 505, 505, 550, 550, 559, 559, 592, 592, 610, 610, 618, 618, 710, 710, 751, 751]}}, "density_of_states": {"bin_width_cm-1": 40, "percent_of_modes": [0, 4, 7, 8, 10, 8, 7, 8, 6, 7, 8, 4, 3, 4, 5, 6, 0, 2, 4]}, "mean_frequency_cm-1": 342, "mean_frequency_by_element_cm-1": {"Y": 159, "Mo": 242, "O": 423}, "debye_temperature_of_the_mean_frequency_K": 657, "widest_gap_cm-1": 55, "branch_groups": [{"branches": 62, "range_cm-1": [0, 619], "kinetic_energy_percent": {"O": 62, "Y": 19, "Mo": 19}}, {"branches": 4, "range_cm-1": [674, 754], "kinetic_energy_percent": {"O": 96}}], "zero_point_energy_meV_per_atom": 63.7, "vibrational_free_energy_meV_per_atom": {"50 K": 64, "100 K": 62, "200 K": 53, "298 K": 36, "600 K": -52, "1000 K": -225}, "vibrational_entropy_J_per_K_mol_atoms": {"50 K": 1.2, "100 K": 4.8, "200 K": 12.9, "298 K": 20.0, "600 K": 35.1, "1000 K": 47.3}, "isochoric_heat_capacity_J_per_K_mol_atoms": {"50 K": 2.8, "100 K": 8.0, "200 K": 15.6, "298 K": 19.5, "600 K": 23.3, "1000 K": 24.3}, "isochoric_specific_heat_at_298_K_J_per_g_K": 0.444, "mean_on_site_force_constant_N_per_m": {"Y": 180, "Mo": 420, "O": 196}, "rms_displacement_along_one_axis_at_298_K_Å": {"Y": 0.083, "Mo": 0.055, "O": 0.079}, "rms_displacement_along_one_axis_at_0_K_Å": {"Y": 0.039, "Mo": 0.031, "O": 0.056}, "rms_displacement_by_axis_at_298_K_Å": {"Y": {"c": 0.083, "perpendicular to c": 0.082}, "Mo": {"c": 0.054, "perpendicular to c": 0.055}, "O": {"c": 0.079, "perpendicular to c": 0.079}}}, "structure": {"origin_choice": 2, "cell": {"a": 7.288, "c": 10.278}, "sites": [["Y", "8c", 0, 0, 0], ["Mo", "8d", 0, 0, 0.5], ["O", "4a", 0, 0.25, 0.125], ["O", "8e", 0, 0.25, 0.4129], ["O", "16f", 0.2102, 0.0337, 0.6334]], "relaxed_in": "r²SCAN+U (U = 2.7 eV on Mo)", "starting_structure": "a measured one from the Crystallography Open Database"}, "ground_state": {"method": "r²SCAN+U", "program": "dft", "energy_above_hull_meV_per_atom": 0, "magnetic_order": "ferromagnetic"}, "notes_on_the_results": {"notes": ["The optical frequencies at Γ are without the shift of the longitudinal modes, which takes none above the highest.", "The zone's boundary is listed only where a wave doubles the cell. The softest mode there has 93% of its kinetic energy on Y. Y moves furthest.", "The forces are those of its calculated ferromagnetic order at 0 K.", "Its d or f orbitals are ordered, and how its modes split depends on which of their states the search found.", "The remaining notes are on the crystal's structure and ground state.", "The crystal's relaxation began in space group Fd-3m with 22 atoms in the primitive cell, and didn't keep that symmetry.", "The gap depends on the magnetic order: on the k-points of the final runs in r²SCAN+U, an order with opposed spins at +9.6 meV per Mo has a gap about 0.3 eV wider than the given order's."]}, "run_times": {"this_property": ["r²SCAN+U single point, 84 runs (spin-polarised): from 24 s (22 atoms, 6×6×6 k-mesh) to 7.0 min (44 atoms, 108 k-points) on 16 vCPUs, summing to 4.4 h.", "PBEsol+U single point, 5 runs (22 atoms, spin-polarised): from 7 s (3×3×3 k-mesh, light settings) to 46 s (6×6×6 k-mesh) on 4 vCPUs (Intel Xeon), summing to 1.9 min.", "PBEsol+U search for the lowest filling of the orbitals, 2 runs (22 atoms, 2×2×2 k-mesh, spin-polarised, light settings): 4 to 59 s each on 4 vCPUs.", "PBEsol+U relaxation, 2 runs (22 atoms, 4×4×4 k-mesh, spin-polarised): 28 s (2 steps) and 45 s (8 steps) on 4 vCPUs (Intel Xeon).", "PBEsol+U relaxation (22 atoms, 5×5×5 k-mesh, spin-polarised, 2 steps): 3 s on one H100 GPU.", "PBEsol+U single point with band energies, 3 runs (22 atoms, 5×5×5 k-mesh, spin-polarised): from 18 s (bands at 17 k-points) to 25 s (bands at 83 k-points) on 4 vCPUs, summing to 63 s.", "PBEsol+U DFPT permittivity and Born charges with their ground state (22 atoms, 108 k-points, 192-point k-mesh for the field's response in a reduced basis, spin-polarised): 4.9 min on 16 vCPUs (AMD EPYC).", "phonopy, phonon spectrum and thermal properties from given force constants (22 atoms): 11 s on 4 vCPUs (AMD EPYC).", "phonopy, phonon density of states from given force constants (22 atoms): 6 s on 4 vCPUs (AMD EPYC).", "phonopy, phonon dispersion from given force constants (22 atoms): 2 s on 4 vCPUs (AMD EPYC).", "Together these used 72 vCPU-hours and 3 s of an H100."]}}